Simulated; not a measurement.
{"subject": "a clean grain boundary", "material": "HfO2 (monoclinic)", "boundary": "(-131) twin boundary", "method": "Plane-wave PAW DFT in our DFT code, at 0 K, without vibrations or spin–orbit coupling. The cell is a periodic bicrystal of 228 atoms, with two equivalent boundaries about 15 Å apart. r²SCAN relaxed its atoms (to 0.01 eV/Å, from a shaken start in place of the program's test for saddles) and its third vector, with the other two held at r²SCAN's bulk lattice. The boundary's energy is the bicrystal's excess over the perfect crystal, on the same k-points in the plane. The work of separation is the energy to part one boundary into two faces in the same repeat, so it has no plastic work and no larger reconstruction. The faces are as the cut leaves them, and may keep part of the boundary. r²SCAN relaxed the faces on a coarser mesh, and their energy is on the bicrystal's. The values in HSE06 and PBEsol are single points on r²SCAN's structures, scaled evenly to each method's own bulk volume. The bicrystal's mesh has 5 k-points (3 in HSE06), a Gaussian smearing of 0.01 eV is extrapolated to none, and the smooth cutoff's middle is 540 eV in r²SCAN, 510 eV in HSE06 and 510 eV in PBEsol. The search for lower electronic states was on for these energies.", "search": "Potentials only proposed the structures. 2,209 trials, many with annealing, varied the grains' slide and the boundary's number of atoms, in one coincidence cell alone, at the crystal's own composition. Most ran on the learned potential NEP89, and the learned potential PET-MAD ranked the best. The first two searches, which were independent, ended on the same energy. r²SCAN relaxed 4 candidates, and this is the lowest that ended soundly, or the simplest within 0.003 J/m² plus 0.7% of it. The cut is the weakest that the potential found among 63 from an anneal on formal charges.", "lab_check": "Too few measurements could be compared to pass or fail our energies of oxides' boundaries. The mean error of r²SCAN was 0.83 J/m² for 2 loosely measured polycrystals, MgO and Al₂O₃ (45% of their size). Two or three ordered boundaries stood for each.", "our_tests": "These are of samples from all our crystals. Of 62 boundaries searched again, about three times as long and from other seeds, 4 fell by 3 to 5% in energy and no other by over 1%. In 30, grains 1.7 times as thick changed the energy by 1.3% on average (at most 6.5%), and the excess volume by 0.03 Å (10% of its mean). Relaxing 13 again, with no symmetry and the program's own tolerances and test for saddles, left 12 within 0.5%, while one grain of the other transformed. On six, VASP's r²SCAN was within 3% of our DFT code's in the work of separation, and in the energy within 4%, or 0.003 J/m² for a twin of 0.02.", "doubts": ["Its work of separation is an upper bound, as a larger repeat or a further search may find a weaker cut."], "geometry": {"relation": "The upper grain is the lower one turned by 180° about the boundary's normal.", "disorientation_deg": 47, "lower_grain's_directions": {"x": "[101]"}, "r²SCAN_lattice_constants_A": [5.113, 5.182, 5.295], "r²SCAN_beta_deg": 99.5, "space_group": "P2₁/c", "in_series": ["twins by 180° about the boundary's normal"]}, "boundary_energy_J_m2": {"r²SCAN": 1.356, "HSE06": 1.338, "PBEsol": 1.297}, "work_of_separation_J_m2": {"r²SCAN": 2.25, "HSE06": 1.98, "PBEsol": 2.11}, "agreement": "The methods agree on the sign of the boundary's energy, and span 4% of r²SCAN's value. The methods agree on the sign of the work of separation, and span 12% of r²SCAN's value.", "r²SCAN_plain_faces": {"about": "r²SCAN relaxed the perfect crystal's slab, 14 Å thick or more and in its smallest repeat, at the flat cut on this plane that the potential found weakest. Where the grains' planes differ, it's the mean of their two slabs. Those faces may be polar, and then lie far above the reconstructed ones that a real crystal would have. The work to those faces is the work of that cleaving less the boundary's energy.", "work_of_cleaving_the_perfect_crystal_J_m2": 4.34, "work_of_separation_to_those_faces_J_m2": 2.98}, "r²SCAN_form": {"about": "A bond joins unlike atoms within 2.81 Å, so any between like atoms go uncounted. An atom is disturbed if its nearest shells, of twelve or more atoms, lie, as a root mean square, over a tenth of the shortest bond from their places in either grain. A hole's radius is the distance from its middle to the nearest nucleus. Counts are for one boundary.", "excess_volume_A3_per_A2": 0.22, "repeat_in_coincidence_cells": 1, "repeat's_area_A2": 87.4, "the_boundary's_plane_is": "a glide plane", "disturbed_atoms_per_nm2": 43.5, "net_bonds_missing_per_nm2": 4.6, "bonds_cut_in_separation_per_nm2": 20.6, "shortest_distances_A": {"bicrystal": {"Hf–Hf": 3.2, "Hf–O": 1.99, "O–O": 2.45}, "bulk": {"Hf–Hf": 3.31, "Hf–O": 2.04, "O–O": 2.53}}, "roomiest_hole's_radius_A": {"bicrystal": 2.29, "bulk": 2.03}}, "r²SCAN_sites": {"about": "The 12 most disturbed of the boundary's unlike sites, and then the bulk's. The bulk's charges and moments are each element's mean.", "columns": ["element", "height_over_the_boundary_A", "in_each_repeat", "bonds", "shortest_bond_A", "mean_bond_A", "voronoi_volume_A3", "bader_charge_e"], "rows": [["O", 0.14, 2, 3, 2.01, 2.07, 12.8, -1.34], ["O", 0.22, 2, 4, 2.04, 2.3, 13.8, -1.39], ["O", 0.41, 2, 3, 2.0, 2.14, 14.3, -1.35], ["O", 0.85, 2, 3, 2.05, 2.09, 12.9, -1.34], ["Hf", 0.28, 2, 6, 2.01, 2.1, 10.6, 2.66], ["Hf", 1.42, 2, 7, 2.01, 2.19, 9.5, 2.72], ["O", 1.05, 2, 3, 2.03, 2.11, 14.4, -1.35], ["Hf", 1.92, 2, 6, 2.02, 2.07, 9.8, 2.7], ["Hf", 1.43, 2, 7, 2.02, 2.18, 9.8, 2.71], ["Hf", 0.28, 2, 7, 2.11, 2.18, 9.7, 2.74], ["O", 1.49, 2, 3, 2.1, 2.11, 12.9, -1.35], ["O", 2.43, 2, 3, 2.01, 2.06, 12.1, -1.34], ["Hf", "bulk", null, 7, 2.04, 2.15, 9.2, 2.73], ["O", "bulk", null, 4, 2.14, 2.2, 12.2, -1.36], ["O", "bulk", null, 3, 2.04, 2.08, 13.2, -1.36]]}, "band_edges_eV": {"about": "The bicrystal's levels are of its sampled k-points alone, which can miss their extremes by tenths of an eV, and a level within about 0.05 eV of an edge can't be told from it. The grains' edges are the perfect crystal's, aligned by the potentials at the atoms in their middles, and where the grains differ, the edge nearer to midgap is taken, and their offset alone narrows the cell's gap. A level beyond its edge, or a gap wider than the crystal's, comes from that sampling or the thin grains, and means only that no level was found in the gap there.", "r²SCAN": {"gap": 4.69, "the_perfect_crystal's_gap": 4.59, "highest_filled_level_over_the_valence_edge": -0.03, "lowest_empty_level_over_the_conduction_edge": 0.08}, "HSE06": {"gap": 5.84, "the_perfect_crystal's_gap": 5.71, "highest_filled_level_over_the_valence_edge": -0.06, "lowest_empty_level_over_the_conduction_edge": 0.07}, "PBEsol": {"gap": 4.13, "the_perfect_crystal's_gap": 3.97, "highest_filled_level_over_the_valence_edge": -0.04, "lowest_empty_level_over_the_conduction_edge": 0.14}}, "r²SCAN_other_forms": [{"repeat_in_coincidence_cells": 1, "boundary_energy_J_m2": 1.414, "excess_volume_A3_per_A2": 0.09}, {"repeat_in_coincidence_cells": 1, "boundary_energy_J_m2": 1.421, "excess_volume_A3_per_A2": 0.07}], "r²SCAN_structure": {"about": "The relaxed bicrystal, in Cartesian Å. One boundary lies at z = 15.27, and the other at about -1.", "cell": [[6.728, 0.0, 0.0], [2.943, 12.986, 0.0], [-3.217, -3.634, 30.539]], "atoms": ["O 2.82 6.26 0.06", "O 4.93 11.12 0.27", "O 6.73 5.68 0.44", "O 7.69 12.10 0.46", "Hf 2.81 8.23 0.62", "Hf 5.12 1.23 0.64", "O 0.30 0.29 0.70", "Hf 1.47 1.97 1.14", "Hf 6.36 7.90 1.20", "O 4.55 4.68 1.31", "O 2.70 10.37 1.39", "O 6.28 2.68 1.45", "O 1.71 3.98 1.63", "O 3.47 1.95 1.79", "O 4.41 8.43 1.97", "O 6.59 9.77 1.98", "O 8.25 7.72 2.09", "Hf 6.51 4.56 2.24", "Hf 4.67 10.61 2.30", "Hf 7.93 11.28 2.53", "O 5.95 12.11 2.81", "Hf 3.26 4.30 2.87", "O 5.23 0.38 2.88", "O 6.15 6.64 2.95", "O 1.32 1.36 3.07", "O 3.37 6.17 3.54", "O 3.20 11.54 3.58", "O 5.19 3.96 3.70", "Hf 3.26 0.92 3.74", "O 1.19 4.88 3.84", "Hf 1.42 6.96 4.00", "Hf 4.69 7.63 4.16", "O 4.94 9.73 4.37", "Hf -0.01 0.61 4.39", "O 7.72 10.64 4.46", "O 2.76 8.44 4.51", "O 3.00 3.02 4.53", "O 6.67 7.90 5.17", "O 1.97 0.22 5.20", "O 4.74 1.17 5.28", "Hf 2.95 10.31 5.31", "O 0.19 2.44 5.32", "Hf 4.98 3.29 5.61", "Hf 1.48 3.96 5.78", "Hf 6.44 9.99 5.92", "O 1.72 6.13 6.05", "O 4.52 6.92 6.05", "O -0.24 -0.62 6.15", "O 6.28 4.78 6.18", "O 8.36 9.65 6.75", "O 3.46 4.24 6.77", "O 4.47 10.52 6.80", "O 6.64 11.80 6.84", "Hf 6.46 6.65 6.94", "Hf 1.75 -0.33 7.14", "Hf 4.98 0.33 7.34", "Hf 3.21 6.33 7.54", "O 3.03 1.18 7.64", "O 5.21 2.47 7.68", "O 6.21 8.75 7.71", "O 1.31 3.33 7.74", "O 3.39 8.21 8.30", "O 0.24 0.62 8.34", "O 5.16 6.07 8.43", "O 1.22 6.85 8.43", "Hf 3.23 2.99 8.56", "Hf 1.46 9.02 8.70", "Hf 4.69 9.70 8.87", "O 2.75 10.54 9.17", "Hf -0.01 2.68 9.17", "O 4.93 11.81 9.20", "O 4.76 -0.22 9.28", "O 3.00 5.09 9.31", "O 6.67 9.97 9.95", "O 6.91 4.54 9.97", "O 1.95 2.35 10.02", "Hf 0.01 -0.61 10.09", "O 4.73 3.25 10.11", "Hf 4.98 5.36 10.32", "Hf 1.52 6.02 10.48", "O 1.75 8.10 10.64", "Hf 3.47 -0.92 10.74", "O 4.49 9.03 10.78", "O -0.25 1.44 10.90", "O 6.30 6.82 10.95", "O 8.35 11.63 11.41", "O 3.52 6.34 11.53", "O 1.50 -0.38 11.60", "Hf 6.41 8.68 11.61", "O 3.72 0.88 11.67", "Hf 1.74 1.70 11.95", "Hf 5.00 2.38 12.18", "Hf 3.16 8.42 12.25", "O 1.42 5.26 12.39", "O 3.09 3.22 12.50", "O 5.27 4.56 12.51", "O 6.20 11.03 12.69", "O 1.24 9.01 12.86", "O 3.39 10.31 13.03", "O 0.24 2.62 13.09", "O 5.12 8.31 13.17", "Hf 3.31 5.09 13.28", "Hf 1.47 11.01 13.34", "O -0.30 -0.29 13.78", "Hf 1.61 -1.23 13.84", "Hf 0.13 4.76 13.86", "O 1.98 0.89 14.02", "O 2.94 7.31 14.04", "O 4.74 1.86 14.21", "O 6.85 6.73 14.42", "O 2.18 4.66 14.87", "Hf -0.01 1.42 14.98", "Hf 4.98 7.46 14.99", "O 4.66 5.44 15.05", "O 1.37 10.00 15.14", "O -0.11 3.49 15.41", "O 3.19 -1.05 15.49", "Hf 1.46 7.92 15.55", "Hf 3.51 0.96 15.55", "O 0.71 -1.83 15.68", "O 5.39 0.24 16.12", "O 6.21 8.37 16.32", "O 1.47 0.82 16.50", "O 3.45 7.39 16.52", "Hf -1.34 -1.73 16.69", "Hf 3.08 5.27 16.70", "O 1.17 6.20 16.76", "Hf 0.01 4.52 17.19", "Hf 1.85 -1.40 17.27", "O 3.65 1.80 17.37", "O 1.71 9.11 17.45", "O 1.93 3.81 17.50", "O -0.23 2.51 17.69", "O 4.73 4.54 17.84", "O 3.80 -1.93 18.03", "O 4.56 9.72 18.04", "O -0.05 -1.23 18.17", "Hf 1.69 1.93 18.29", "Hf 6.47 8.88 18.36", "Hf 3.21 8.21 18.59", "O 5.19 7.38 18.86", "O 2.97 6.12 18.92", "Hf 4.94 2.18 18.93", "O 2.06 -0.15 19.03", "O 0.15 5.13 19.11", "O 4.83 0.33 19.63", "O 1.22 7.94 19.65", "O 3.02 2.55 19.74", "Hf 4.95 5.57 19.79", "O 0.28 1.59 19.90", "Hf 0.06 -0.48 20.08", "Hf 3.51 -1.12 20.26", "O 6.20 9.75 20.42", "Hf 1.47 5.88 20.44", "O 3.42 8.88 20.52", "O 5.21 3.48 20.58", "O -1.29 -1.94 20.60", "O 6.24 6.28 21.23", "O 1.53 -1.40 21.25", "O 3.46 5.32 21.31", "O 1.28 4.05 21.37", "Hf 1.46 9.17 21.37", "Hf 3.23 3.21 21.66", "Hf 0.01 2.52 21.83", "Hf 4.70 9.49 21.98", "O 3.68 -0.43 22.16", "O -0.23 0.35 22.17", "O 1.94 1.70 22.19", "O 1.71 7.10 22.21", "O 4.75 2.25 22.81", "O 4.51 7.66 22.83", "O 6.68 9.00 22.85", "O 2.77 9.79 22.86", "Hf 1.75 -0.14 23.04", "Hf 6.45 6.83 23.19", "Hf 3.23 6.15 23.36", "Hf -1.73 0.18 23.65", "O 5.18 5.30 23.65", "O 3.00 4.03 23.71", "O 1.98 -2.23 23.77", "O 0.22 3.07 23.79", "O -1.92 -1.69 24.41", "O 1.25 5.88 24.44", "O 3.04 0.48 24.50", "Hf 4.98 3.47 24.58", "O 0.25 -0.40 24.60", "Hf 0.00 -2.51 24.76", "Hf 6.40 9.83 24.94", "O 6.17 7.76 25.12", "Hf 1.51 3.78 25.23", "O 3.44 6.80 25.27", "O -1.49 1.41 25.37", "O 1.63 9.03 25.39", "O -0.43 4.22 25.91", "O 4.40 9.50 25.99", "Hf 1.51 7.17 26.09", "O 3.48 3.23 26.10", "O 1.26 1.97 26.16", "Hf 3.24 1.15 26.43", "Hf -0.02 0.47 26.66", "Hf 4.77 7.43 26.73", "O 3.56 -2.41 26.85", "O 1.89 -0.36 26.98", "O -0.29 -1.70 26.99", "O 1.72 4.81 27.18", "O -0.04 6.84 27.32", "O 4.53 5.54 27.52", "O -1.99 0.24 27.57", "O 2.80 7.55 27.65", "Hf 1.66 -2.24 27.75", "Hf -0.28 4.83 27.83", "O -1.45 3.15 28.26", "Hf 3.38 4.08 28.32", "Hf -1.88 -1.90 28.33", "O 3.00 1.96 28.50", "O 4.98 8.54 28.52", "O 0.25 0.99 28.70", "O 1.07 9.12 28.90", "O 2.80 -1.80 29.34", "Hf 2.95 8.39 29.47", "Hf -1.73 1.44 29.47", "O 0.32 -2.58 29.53", "O -0.16 5.86 29.61", "O -1.64 -0.64 29.88", "O 1.79 3.91 29.97", "Hf 1.48 1.89 30.03", "Hf -0.26 7.93 30.03", "O 4.28 4.70 30.15"]}, "run_times": ["search for the boundary's low forms, on the learned potential NEP89 (in LAMMPS) and the learned potential PET-MAD, 2 runs: 2,477 to 2,540 s each on 16 vCPUs (AMD EPYC, Intel Xeon).", "r²SCAN relaxation of the bulk, in our DFT code (12 atoms): 27 s on 16 vCPUs (AMD EPYC).", "r²SCAN relaxation of one form of the boundary, with single points of it and of the perfect crystal, in our DFT code, 4 runs (228 to 240 atoms): 193 to 492 s each on 32 vCPUs (AMD EPYC, Intel Xeon).", "r²SCAN single points of the bicrystal and the perfect crystal, in our DFT code, 3 runs (228 to 240 atoms): 793 to 1,340 s each on 32 vCPUs (AMD EPYC 9755, Intel Xeon).", "search for the weakest cut, on the learned potential PET-MAD (228 atoms): 451 s on 16 vCPUs (AMD EPYC).", "r²SCAN relaxation and single point of the cleaved cell, in our DFT code, 2 runs (228 atoms): 712 to 1,305 s each on 32 vCPUs (AMD EPYC 9755, Intel Xeon).", "search for the weakest cut, by annealing on formal charges and then on the learned potential PET-MAD (228 atoms): 517 s on 16 vCPUs (AMD EPYC).", "r²SCAN relaxation and single point of the cleaved cell, in our DFT code (228 atoms): 44 s on one H100.", "HSE06 relaxation of the bulk, in our DFT code (12 atoms): 187 s on 16 vCPUs (AMD EPYC).", "HSE06 single points of the bicrystal and the perfect crystal, in our DFT code (228 atoms): 178 s on one H100.", "HSE06 single point of the cleaved cell, in our DFT code (228 atoms): 142 s on one H100.", "PBEsol relaxation of the bulk, in our DFT code (12 atoms): 27 s on 16 vCPUs (AMD EPYC).", "PBEsol single points of the bicrystal and the perfect crystal, in our DFT code (228 atoms): 370 s on 32 vCPUs (Intel Xeon).", "PBEsol single point of the cleaved cell, in our DFT code (228 atoms): 20 s on one H100.", "search for the perfect crystal's weakest flat cut, on the learned potential PET-MAD (108 atoms): 291 s on 8 vCPUs (AMD EPYC).", "r²SCAN relaxation and single point of the cleaved cell, in our DFT code (108 atoms): 337 s on 16 vCPUs (AMD EPYC)."]}